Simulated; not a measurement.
{"formula": "SrMgP3O2N5", "space_group": "P2_1/c", "property": "electric field gradients and quadrupole couplings", "method": {"name": "r²SCAN", "program": "dft", "known_error": "In our tests on 74 crystals, 83 quadrupole couplings of various elements lay typically 10% from the measured ones, and within 25% four times in five, though small ones can be far off."}, "notes": ["The gradients are for atoms at rest. Vzz is the tensor's principal value of largest size. A coupling is the size of eQVzz/h, for the isotope's tabulated quadrupole moment Q (Stone, IAEA, INDC(NDS)-0833, 2021). A site's number counts its element's sites in the structure's order.", "The remaining notes are on the crystal's structure and ground state.", "The gap in r²SCAN is typically 20 to 30% too narrow, by our tests."], "caution": "Some of these results are doubtful; see the notes after them.", "values": {"sites": {"Sr": {"Vzz_1e21_V_per_m2": -6.51, "asymmetry": 0.38, "isotope": "87Sr", "quadrupole_coupling_size_MHz": 48.0, "highest_NQR_line_MHz": 7.9}, "Mg": {"Vzz_1e21_V_per_m2": -1.58, "asymmetry": 0.53, "isotope": "25Mg", "quadrupole_coupling_size_MHz": 7.6, "highest_NQR_line_MHz": 2.17}, "P1": {"Vzz_1e21_V_per_m2": 2.18, "asymmetry": 0.89}, "P2": {"Vzz_1e21_V_per_m2": 2.03, "asymmetry": 0.69}, "P3": {"Vzz_1e21_V_per_m2": -0.76, "asymmetry": 0.97}, "O1": {"Vzz_1e21_V_per_m2": 8.81, "asymmetry": 0.12, "isotope": "17O", "quadrupole_coupling_size_MHz": 5.45, "highest_NQR_line_MHz": 1.63}, "O2": {"Vzz_1e21_V_per_m2": 8.24, "asymmetry": 0.3, "isotope": "17O", "quadrupole_coupling_size_MHz": 5.1, "highest_NQR_line_MHz": 1.5}, "N1": {"Vzz_1e21_V_per_m2": 5.44, "asymmetry": 0.56, "Vzz_axis": "at 28° to its shortest bond (to P)", "isotope": "14N", "quadrupole_coupling_size_MHz": 2.69, "highest_NQR_line_MHz": 2.4}, "N2": {"Vzz_1e21_V_per_m2": 5.13, "asymmetry": 0.39, "Vzz_axis": "at 29° to its shortest bond (to P)", "isotope": "14N", "quadrupole_coupling_size_MHz": 2.53, "highest_NQR_line_MHz": 2.15}, "N3": {"Vzz_1e21_V_per_m2": 5.61, "asymmetry": 0.85, "Vzz_axis": "at 30° to its shortest bond (to P)", "isotope": "14N", "quadrupole_coupling_size_MHz": 2.77, "highest_NQR_line_MHz": 2.67}, "N4": {"Vzz_1e21_V_per_m2": 5.35, "asymmetry": 0.68, "Vzz_axis": "at 26° to its shortest bond (to P)", "isotope": "14N", "quadrupole_coupling_size_MHz": 2.65, "highest_NQR_line_MHz": 2.44}, "N5": {"Vzz_1e21_V_per_m2": 5.7, "asymmetry": 0.46, "Vzz_axis": "at 23° to its shortest bond (to P)", "isotope": "14N", "quadrupole_coupling_size_MHz": 2.82, "highest_NQR_line_MHz": 2.44}}}, "structure": {"cell": {"a": 6.942, "b": 6.622, "c": 13.954, "beta": 118.42}, "sites": [["Sr", "4e", 0.0188, 0.2457, 0.3935], ["Mg", "4e", 0.4797, 0.0065, 0.115], ["P", "4e", 0.2242, 0.2406, 0.7102], ["P", "4e", 0.2408, 0.7245, 0.9116], ["P", "4e", 0.4366, 0.5172, 0.1195], ["O", "4e", 0.2125, 0.0917, 0.1298], ["O", "4e", 0.2788, 0.55, 0.4502], ["N", "4e", 0.0142, 0.6997, 0.7992], ["N", "4e", 0.2295, 0.5822, 0.0029], ["N", "4e", 0.3243, 0.0239, 0.6971], ["N", "4e", 0.3911, 0.2046, 0.3381], ["N", "4e", 0.4478, 0.6889, 0.8898]], "relaxed_in": "r²SCAN", "starting_structure": "a calculated one from the Materials Project"}, "ground_state": {"method": "r²SCAN", "program": "dft", "energy_above_hull_meV_per_atom": 0, "magnetic_order": "none"}, "notes_on_the_results": {"notes": ["By Löwdin's projections, N1's p orbital along the axis of Vzz holds 1.30 electrons, and the two across it 1.61 each on average; N3's p orbital along the axis of Vzz holds 1.31 electrons, and the two across it 1.64 each on average; N5's p orbital along the axis of Vzz holds 1.32 electrons, and the two across it 1.67 each on average. These counts move charge from anions to cations, so they compare only between sites with like neighbours, and to about 0.03 electron. In our tests such counts followed large changes of a gradient, but not always those of about 10%.", "Where the asymmetry is near 1, Vzz's sign and axis say little."]}, "run_times": {"this_property": ["r²SCAN single point with electric field gradients (48 atoms, 64 k-points): 19 s on 16 vCPUs (AMD EPYC).", "r²SCAN single point (48 atoms, 64 k-points): 31 s on 16 vCPUs (AMD EPYC).", "Together these used 13 vCPU-minutes."]}}